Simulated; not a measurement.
{"formula": "LaMg5Ag2", "space_group": "Immm", "property": "Bader charges", "method": {"name": "r²SCAN, with Bader's analysis of the density", "program": "our DFT code", "known_error": "In our tests on over 100 crystals, our DFT code's and VASP's mean charges of an element differed by 0.01 e in the median, and by about 0.3 e at most, in perchlorates, where our DFT code's match a calculation with all the electrons."}, "notes": ["A Bader charge is not an oxidation state: in a salt it's usually smaller, and in an alloy it also counts how the atoms share the space.", "Our own script averages the atoms' charges, and gives any maximum of the density on a bond between two like atoms of a non-metal or metalloid to those atoms.", "Electrons between the atoms, as in an electride, count as an atom's unless the density has a maximum there."], "structure": {"cell": {"a": 4.253, "b": 8.312, "c": 10.667}, "sites": [["La", "2a", 0, 0, 0], ["Mg", "2d", 0.5, 0, 0.5], ["Mg", "8l", 0, 0.1897, 0.3473], ["Ag", "4j", 0.5, 0, 0.241]], "relaxed_in": "r²SCAN", "starting_structure": "a calculated one from the Alexandria database"}, "values": {"mean_charges_e": {"La": 1.4, "Mg": 1.01, "Ag": -3.24}, "mean_basin_volumes_Å3": {"La": 27.6, "Mg": 12.7, "Ag": 48.6}}, "ground_state": {"method": "r²SCAN", "program": "our DFT code", "energy_above_hull_meV_per_atom": 18, "magnetic_order": "none"}, "run_times": {"this_property": ["Our DFT code, r²SCAN single point with Bader charges (8 atoms, 540 k-points): 27 s on 4 vCPUs (AMD EPYC)."]}}